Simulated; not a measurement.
{"formula": "CuIn2", "space_group": "Fddd", "property": "orbital make-up of the electronic states", "method": {"name": "r²SCAN, with Löwdin's projections of the states", "program": "our DFT code", "known_error": "In our tests on 61 crystals, our DFT code and VASP agreed within 0.05 eV on a centre and 1 point on a share nine times in ten, but another choice of orbitals often changes a share by 10 to 60% of itself, and typically moves a centre by 0.1 eV, or by 0.3 for an early metal's d and 0.7 for a metal's p."}, "notes": ["Our DFT code projects the states on free atoms' orbitals, made orthogonal by Löwdin's method, and our own script averages over energy, so counts and shares are approximate.", "A shell's centre is the mean energy of the middle 80% of its filled states, over all its element's atoms, and its marks are the means around their 10% and 90% points. Its count includes its share of the bonds, so a formally empty shell has one too.", "Energies are from the Fermi level, and states are counted down to −12 eV, or −17 for In 5s and In 5p. A shell may have gaps between its marks, so its centre is a mean and needn't be a level. Weight in a distant band can pull a mark far out, and the centre too.", "Densities of states are of both spins, and are converged to about 5%, except beside narrow peaks and in dips. Those at the Fermi level are averaged over about 0.1 eV, so beside a steep edge they take in its tail.", "The rest of the states lies in shells that aren't named, such as most elements' outer s, or in no orbital, as between the atoms. Most metals' empty p shells aren't projected on, so their neighbours' counts and shares take in part of that weight.", "These states are calculated without spin–orbit coupling, which would split In 5p."], "structure": {"origin_choice": 2, "cell": {"a": 5.499, "b": 9.778, "c": 17.595}, "sites": [["Cu", "16g", 0.125, 0.125, 0.2522], ["In", "16f", 0.125, 0.2882, 0.125], ["In", "16g", 0.125, 0.125, 0.5399]], "relaxed_in": "r²SCAN", "starting_structure": "a calculated one from the Open Quantum Materials Database"}, "values": {"filled_shells": {"Cu 3d": {"electrons_per_atom": 9.7, "centre_eV": -3.56, "lower_mark_eV": -4.4, "upper_mark_eV": -2.7}, "In 5s": {"electrons_per_atom": 1.2, "centre_eV": -5.21, "lower_mark_eV": -9.0, "upper_mark_eV": -1.1}, "In 5p": {"electrons_per_atom": 2.0, "centre_eV": -3.77, "lower_mark_eV": -8.1, "upper_mark_eV": -0.7}}, "states_at_the_fermi_level_per_eV_per_atom": 0.32, "mean_states_per_eV_per_atom_in_ranges_from_the_fermi_level": {"−1.5 to 0 eV": 0.35, "−0.3 to 0 eV": 0.31, "0 to 0.3 eV": 0.31, "0 to 1.5 eV": 0.33}, "shares_at_the_fermi_level_percent": {"In 5p": 60, "In 5s": 23, "Cu 3d": 8, "the rest": 9}, "states_at_the_fermi_level_per_eV_per_atom_of_its_element": {"Cu 3d": 0.081, "In 5s": 0.11, "In 5p": 0.29}}, "ground_state": {"method": "r²SCAN", "program": "our DFT code", "energy_above_hull_meV_per_atom": 62, "magnetic_order": "none"}, "notes_on_the_results": {"notes": ["Within 1.5 eV of the Fermi level the density of states, per eV and atom and averaged over about 0.1 eV, is highest (0.40) at the lower end of that range. Within 1.5 eV of the Fermi level it is lowest (0.30) at +0.55 eV.", "The remaining notes are on the crystal's structure and ground state.", "The crystal lies 62 meV per atom above another structure of this formula, one built by analogy with a form of AuIn₂, in space group Fm-3m."]}, "run_times": {"this_property": ["Our DFT code, r²SCAN single point with density of states (12 atoms, 8×8×8 k-mesh, 14×14×14 k-mesh for the density of states): 32 s on 16 vCPUs (AMD EPYC)."]}}